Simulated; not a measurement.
{"formula": "URh6In", "space_group": "P4/mmm", "property": "orbital make-up of the electronic states", "method": {"name": "r²SCAN, with Löwdin's projections of the states", "program": "our DFT code", "known_error": "In our tests on 61 crystals, our DFT code and VASP agreed within 0.05 eV on a centre and 1 point on a share nine times in ten, but another choice of orbitals often changes a share by 10 to 60% of itself, and typically moves a centre by 0.1 eV, or by 0.3 for an early metal's d and 0.7 for a metal's p."}, "notes": ["Our DFT code projects the states on free atoms' orbitals, made orthogonal by Löwdin's method, and our own script averages over energy, so counts and shares are approximate.", "A shell's centre is the mean energy of the middle 80% of its filled states, over all its element's atoms, and its marks are the means around their 10% and 90% points. Its count includes its share of the bonds, so a formally empty shell has one too.", "Energies are from the Fermi level, and states are counted down to −12 eV, or −17 for U 6d, In 5s and In 5p. A shell may have gaps between its marks, so its centre is a mean and needn't be a level. Weight in a distant band can pull a mark far out, and the centre too.", "In reality the 5f states of U are much changed by spin–orbit coupling and by correlation, which are left out, so their figures are only a rough guide.", "Densities of states are of both spins, and are converged to about 5%, except beside narrow peaks and in dips. Those at the Fermi level are averaged over about 0.1 eV, so beside a steep edge they take in its tail.", "The rest of the states lies in shells that aren't named, such as most elements' outer s, or in no orbital, as between the atoms. Most metals' empty p shells aren't projected on, so their neighbours' counts and shares take in part of that weight.", "The d shell of U is wide enough to take in part of the neighbours' states, so its weight in the filled states and at the Fermi level can be too high.", "These states are calculated without spin–orbit coupling, which would split In 5p.", "The remaining notes are on the crystal's structure and ground state.", "DFT can miss strong correlation in the 5f bands of uranium, so the real states at the Fermi level may be quite different."], "values": {"filled_shells": {"U 6d": {"electrons_per_atom": 3.2, "centre_eV": -3.58, "lower_mark_eV": -5.3, "upper_mark_eV": -1.1}, "U 5f": {"electrons_per_atom": 2.8, "centre_eV": -1.99, "lower_mark_eV": -4.0, "upper_mark_eV": -0.5}, "Rh 4d": {"electrons_per_atom": 8.2, "centre_eV": -2.75, "lower_mark_eV": -4.8, "upper_mark_eV": -0.9}, "In 5s": {"electrons_per_atom": 1.1, "centre_eV": -6.45, "lower_mark_eV": -8.0, "upper_mark_eV": -1.0}, "In 5p": {"electrons_per_atom": 2.0, "centre_eV": -3.89, "lower_mark_eV": -5.5, "upper_mark_eV": -1.4}}, "states_at_the_fermi_level_per_eV_per_atom": 0.71, "mean_states_per_eV_per_atom_in_ranges_from_the_fermi_level": {"−1.5 to 0 eV": 1.09, "−0.3 to 0 eV": 0.67, "0 to 0.3 eV": 0.95, "0 to 1.5 eV": 1.5}, "shares_at_the_fermi_level_percent": {"Rh 4d": 71, "U 5f": 11, "U 6d": 4, "In 5p": 3, "In 5s": 1, "the rest": 9}, "states_at_the_fermi_level_per_eV_per_atom_of_its_element": {"U 6d": 0.23, "U 5f": 0.64, "Rh 4d": 0.67, "In 5s": 0.079, "In 5p": 0.17}}, "structure": {"cell": {"a": 5.586, "c": 3.965}, "sites": [["U", "1a", 0, 0, 0], ["Rh", "2f", 0, 0.5, 0], ["Rh", "4k", 0.245, 0.245, 0.5], ["In", "1c", 0.5, 0.5, 0]], "relaxed_in": "r²SCAN", "starting_structure": "a calculated one from the Alexandria database"}, "ground_state": {"method": "r²SCAN", "program": "our DFT code", "energy_above_hull_meV_per_atom": 0, "magnetic_order": "none"}, "notes_on_the_results": {"notes": ["Within 1.5 eV of the Fermi level the density of states, per eV and atom and averaged over about 0.1 eV, is highest (3.24) at +1.05 eV. It stays above half of that from +0.78 to +1.28 eV. Within 1.5 eV of the Fermi level it is lowest (0.54) at the upper end of that range."]}, "run_times": {"this_property": ["Our DFT code, r²SCAN single point with density of states (8 atoms, 441 k-points, 2,448-point k-mesh for the density of states): 24 s on 16 vCPUs (Intel Xeon)."]}}